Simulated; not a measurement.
{"formula": "YSc8", "space_group": "I4/mmm", "property": "optical response and colour of a metal", "method": {"name": "r²SCAN", "program": "dft", "known_error": "In our tests on 21 metals, its reflectance near 633 nm missed the measured one by 4 percentage points in the median, but by 19 to 28 in copper, TiN and AuAl₂, and in an earlier test by 38 in VN."}, "notes": ["The spectrum is that of independent particles, without local fields or spin–orbit coupling. The free electrons' damping isn't calculated, but taken as 0.1 eV. The transitions between bands are smeared by 0.1 eV, and their lifetimes, which would smooth peaks and dips, are left out.", "A reflectance is a flat surface's at normal incidence, and the colour is that of its mirror reflection in daylight. They and ε are means over polarisations. The film is free-standing and has that mean ε, and the sunlight is AM1.5G. The sphere is far smaller than the wavelength, and a value for a range is a mean over photon energy. The dip is the lowest clear local minimum from 390 to 750 nm, and its place is only rough.", "These are the figures of the magnetic order that is given, and can change much with that order. The plasma energy and colour can be far off if the moments are false.", "The lowest plasmon is taken as the first energy at which ε₁ rises through zero with an ε₂ under 2, or under 5 if that zero is sharp. The strongest peak of energy loss can lie far higher. Over 8 eV ε₁ often grazes zero, so the plasmon can be many eV wide, and another zero could have counted. Its energy hasn't been tested against measurement.", "The remaining notes are on the crystal's structure and ground state.", "r²SCAN can give a metal moments that are too large, or that the real one lacks, and can choose the wrong order."], "values": {"unscreened_plasma_energy_of_free_electrons_eV": 2.92, "least_unscreened_plasma_energy_over_polarisations_eV": 2.73, "polarisation_of_plasmon_and_onset": "along c", "lowest_plasmon_eV": 12.73, "interband_onset_eV": null, "reflectance_percent": {"450 nm": 42, "550 nm": 43, "633 nm": 48, "650 nm": 50}, "permittivity_at_633_nm": {"ε1": -2.2, "ε2": 11}, "dip_in_reflectance": {"wavelength_nm": 420, "reflectance_percent": 39}, "interband_ε2": {"0.5 eV": 34, "0.75 eV": 32, "1 eV": 27, "1.25 eV": 25, "1.5 eV": 18, "2 eV": 11, "3 eV": 9.3, "5 eV": 2.7}, "plasmonic_quality_−ε1/ε2_at_633_nm": 0.2, "colour_CIELAB": {"L*": 72, "a*": 3, "b*": 2, "C*": 4}, "sunlight_absorbed_by_an_opaque_piece_percent": 47, "daylight_through_a_10_nm_film_percent": 40, "width_of_hyperbolic_range_eV": 0.0, "absorption_of_a_small_sphere_in_water_um2_per_um3": {"400 to 700 nm": 23, "700 to 1350 nm": 7.3}, "mean_interband_ε2_from_800_to_2500_nm": 27}, "structure": {"cell": {"a": 10.039, "c": 4.726}, "sites": [["Y", "2a", 0, 0, 0], ["Sc", "8h", 0.3283, 0.3283, 0], ["Sc", "8i", 0.3367, 0, 0]], "relaxed_in": "r²SCAN", "starting_structure": "a calculated one from the Alexandria database"}, "ground_state": {"method": "r²SCAN", "program": "dft", "energy_above_hull_meV_per_atom": 85, "magnetic_order": "ferromagnetic"}, "notes_on_the_results": {"notes": ["The free electrons' plasma energy is 2.92 eV (2.7 across c and 3.3 along c). The plasmon is given for light polarised along c, where the crystal conducts best. That polarisation's ε₁ first rises through zero at 2.26 eV, but with an ε₂ of 10 that is too damped to count as a plasmon. The lowest zero that is sharp, or has little loss, is the plasmon at 12.73 eV.", "Up to 8 eV, the mean ε₂ of the transitions between bands has local peaks of 5.2 at 6.4 eV and 4.8 at 7.2 eV. For light polarised along c, the ε₂ of the transitions between bands is already over 1 at 0.3 eV, the lowest energy that is looked at, so no onset is given. A clear window, in which it stays under 1 just above the plasmon, is looked for only where the plasmon lies under 5 eV.", "Between 0.5 and 5 eV, a small sphere of it in water absorbs with its most prominent peak at 4.68 eV, where its cross-section for each volume is 146 μm² per μm³ and ε is −2.6 + 3.0i. The sphere's plasmon needs ε₁ near −3.5 and a small ε₂.", "From 6.36 eV to 6.46 eV, ε₁ is negative for one polarisation and positive for another, and that is the widest of several such stretches. But to count as hyperbolic it has to be larger in size than ε₂ in both, and no such range is 0.05 eV wide. Within that stretch it comes nearest at 6.43 eV, where ε is −0.51 + 5.0i across c and 0.50 + 5.5i along c."]}, "run_times": {"this_property": ["r²SCAN single point with independent-particle optics (9 atoms, 384 k-points, 96-point k-mesh for the optics, 167 bands, k·p interpolation between the k-points, spin-polarised): 3.0 min on 4 vCPUs (AMD EPYC)."]}}